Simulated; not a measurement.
{"formula": "Al3BC", "space_group": "P6_3/mmc", "property": "lattice thermal conductivity", "of": {"temperature_K": 300}, "method": {"name": "harmonic phonons by finite displacements in r²SCAN", "program": "Our DFT code for the forces and phonopy 4.13 for the interpolation, with our own scripts for the force constants and sums", "known_error": "In our tests of r²SCAN, 11 of 136 crystals with a measured structure had an imaginary mode, and in 7 crystals whose lowest mode was at 20i to 73i cm⁻¹, VASP's lay within 9 cm⁻¹ of it."}, "caution": "Some of these results are doubtful; see the notes after them.", "values": {"conductivity_W_per_m_K": null}, "structure": {"cell": {"a": 3.486, "c": 11.474}, "sites": [["Al", "2b", 0, 0, 0.25], ["Al", "4f", "1/3", "2/3", 0.0757], ["B", "2a", 0, 0, 0], ["C", "2c", "1/3", "2/3", 0.25]], "relaxed_in": "r²SCAN", "starting_structure": "a calculated one from the Materials Project"}, "ground_state": {"method": "r²SCAN", "program": "our DFT code", "energy_above_hull_meV_per_atom": 8, "magnetic_order": "none"}, "notes_on_the_results": {"notes": ["No conductivity was calculated, since the Boltzmann equation needs every phonon to be real.", "There are imaginary modes at 3 of the 8 wavevectors that were calculated. The lowest calculated mode is 127i cm⁻¹ at M. It has 86% of its kinetic energy on Al and 13% on B, and moves the atoms mostly along c. Al moves furthest. So the crystal would distort at 0 K, unless zero-point motion prevents it. Heat can make such a structure stable, which harmonic phonons can't show.", "The remaining notes are on the crystal's structure and ground state.", "The crystal lies 8 meV per atom above another structure of this formula, one from our own calculations in space group Pnma.", "At its size, the gap in r²SCAN is typically 20 to 40% too narrow, by our tests, and can be under half the real one."]}, "run_times": {"this_property": ["Our DFT code, r²SCAN single point (10 atoms, 576 k-points): 10 s on 4 vCPUs (AMD EPYC).", "Our DFT code, r²SCAN single point, 41 runs: from 10 s (10 atoms, 576 k-points) to 69 s (40 atoms, 144 k-points) on 16 vCPUs, summing to 17 min.", "Our DFT code, r²SCAN DFPT permittivity and Born charges with their ground state (10 atoms, 192 k-points, 484-point k-mesh for the density and further k-points of its own for the field's response): 15 s on 16 vCPUs (AMD EPYC).", "phonopy, phonon spectrum and thermal properties from given force constants (10 atoms): 3 s on 4 vCPUs (AMD EPYC).", "phonopy, phonon density of states from given force constants (10 atoms): 3 s on 4 vCPUs (AMD EPYC).", "Together these used 4.7 vCPU-hours."]}}